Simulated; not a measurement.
{"formula": "Co3Ni2", "space_group": "P4/mmm", "property": "magnetic ground state among collinear orders", "method": {"name": "r²SCAN", "program": "dft", "known_error": "On metals of V to Ni other than oxides and halides in our tests, it told rightly whether a magnet has a net moment or is an antiferromagnet in 82 of 96, made strong magnets' net moments 14% too large on average, and gave moments to 13 of 22 that have no magnetic order. Its competing phases and elements may have used one too. Put on one zero, their energies agreed within 0.13 meV per atom in nine of ten, but about one magnetic run in fifty ended in another state."}, "notes": ["The moments are spins alone, and a site's is that within a sphere whose radius is about 0.4 of its atom's shortest bond.", "A label such as Co1 counts that element's sites, in the structure's order.", "Moments that are too large can reverse the polarisation's sign, as they do in iron.", "r²SCAN puts the magnetic metals Cr, Fe and Co too low in energy beside many of their compounds, so one that has been made can seem unstable, most of all where that element is among its competing phases.", "In our tests r²SCAN made most magnetic metals' net moments too large, a few by over half. A weak moment can be several times too large, and even a large one may not be real."], "caution": "Some of these results are doubtful; see the notes after them.", "structure": {"cell": {"a": 2.445, "c": 17.845}, "sites": [["Co", "1a", 0, 0, 0], ["Co", "1d", 0.5, 0.5, 0.5], ["Co", "2g", 0, 0, 0.2006], ["Co", "2g", 0, 0, 0.401], ["Ni", "2h", 0.5, 0.5, 0.1004], ["Ni", "2h", 0.5, 0.5, 0.3008]], "relaxed_in": "r²SCAN", "starting_structure": "a guess, made by putting other elements into another crystal's structure, and relaxing or resizing it with learned potentials"}, "values": {"magnetic_order": "ferromagnetic", "kind_of_order_is_decided_in_this_method": true, "net_moment_μB_per_formula_unit": 6.99, "magnetisation_T": 1.53, "site_moments_μB": {"Co1": 2.0, "Co2": 1.9, "Co3": 2.01, "Co4": 1.98, "Ni1": 0.78, "Ni2": 0.76}, "spin_polarisation_at_fermi_level_percent": -61, "list_of_orders": [{"order": "parallel spins", "energy_meV_per_magnetic_atom": 0}, {"order": "spins opposed in none of the Co1–Co1 pairs at 2.45 Å, none of the Co2–Co4 pairs at 2.47 Å, all of the Co3–Co4 pairs at 3.58 Å and none of the Co1–Co3 pairs at 3.58 Å (0.8 μB on only half of the Ni)", "energy_meV_per_magnetic_atom": 42}, {"order": "spins opposed in none of the Co1–Co1 pairs at 2.45 Å, none of the Co2–Co4 pairs at 2.47 Å, none of the Co4–Ni2 pairs at 2.49 Å, none of the Co3–Co4 pairs at 3.58 Å and all of the Co1–Co3 pairs at 3.58 Å (0.8 μB on only half of the Ni)", "energy_meV_per_magnetic_atom": 48}, {"order": "spins opposed in all of the Co1–Co1 pairs at 2.45 Å, half of the Co2–Co4 pairs at 2.47 Å, all of the Co3–Co4 pairs at 3.58 Å and none of the Co1–Co3 pairs at 3.58 Å (0.1 μB on Ni)", "energy_meV_per_magnetic_atom": 280}]}, "measured": ["Measured on Ni0.4Co0.6 (alloy, fcc, Fm-3m): saturation magnetisation 1.4 T.", "Measured on Co0.6Ni0.4 (alloy, Fm-3m): saturation moment per atom 1.33 μB."], "ground_state": {"method": "r²SCAN", "program": "dft", "energy_above_hull_meV_per_atom": 20}, "notes_on_the_results": {"notes": ["By their coarse meshes of k-points, the list's energies can be several meV off.", "The polarisation is averaged over about 0.1 eV, and is negative since it favours the minority spin.", "This is the lowest state found from 53 collinear starts. The list's distances and energies, per Co or Ni atom, are from rougher runs with fewer k-points, on the structure relaxed from parallel spins. With the two compared states relaxed and with the full k-points, the best other state (spins opposed in none of the Co1–Co1 pairs at 2.45 Å, none of Co2–Co4 at 2.47 Å, all of Co4–Ni2 at 2.49 Å, all of Co3–Co4 at 3.58 Å and none of Co1–Co3 at 3.58 Å) lies 42 meV per Co or Ni atom higher. The list leaves out further states, from +92 up."]}}